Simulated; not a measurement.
{"formula": "La5Cu6O4S7", "space_group": "Imma", "property": "band gap", "method": {"name": "HSE06, without phonons or spin–orbit coupling", "program": "dft", "known_error": "In our tests HSE06 closed several narrow gaps, of up to 0.3 eV, and an optical one of 0.75 eV. A zero can also be false where the real crystal has a lower symmetry."}, "notes": ["The calculation keeps the crystal's symmetry, so it could miss a gap that needs orbitals or charges to order, or atoms to pair.", "The remaining notes are on the crystal's structure and ground state.", "r²SCAN binds monovalent Cu in oxides too weakly against divalent Cu and the metal, by about 0.1 eV for each Cu atom in our test against measurement. So it makes Cu₂O unstable against CuO and Cu, though the real one is stable."], "values": {"band_gap_eV": 0.0}, "measured": ["Measured: optical gap 2.0 eV (orthorhombic layered oxysulfide, powder, 298 K, diffuse reflectance)."], "structure": {"cell": {"a": 5.646, "b": 15.613, "c": 17.632}, "sites": [["La", "4e", 0, 0.25, 0.6792], ["La", "8h", 0, 0.0668, 0.8208], ["La", "8h", 0, 0.1099, 0.331], ["Cu", "8f", 0.2461, 0, 0], ["Cu", "16j", 0.2338, 0.1649, 0.9887], ["O", "8g", 0.25, 0.0313, 0.25], ["O", "8g", 0.25, 0.6568, 0.25], ["S", "4c", 0.25, 0.25, 0.25], ["S", "4e", 0, 0.25, 0.4454], ["S", "4e", 0, 0.25, 0.9055], ["S", "8h", 0, 0.0735, 0.5869], ["S", "8h", 0, 0.0898, 0.076]], "relaxed_in": "r²SCAN", "starting_structure": "a calculated one from the Materials Project"}, "ground_state": {"method": "r²SCAN", "program": "dft", "energy_above_hull_meV_per_atom": 10, "band_gap_eV": 0.0, "magnetic_order": "none"}, "notes_on_the_results": {"notes": ["The remaining notes are on the crystal's structure and ground state.", "The crystal's relaxation began in space group Ima2 with 44 atoms in the primitive cell, and ended within 0.03 Å of the higher symmetry of space group Imma.", "The ground state's Fermi level lies about 1.9 eV below a gap of about 0.4 eV, with 2 holes between them for every 44 atoms."]}, "run_times": {"this_property": ["HSE06 single point with band energies (44 atoms, 16 k-points, bands at 4 k-points): 2.8 min on 32 vCPUs (AMD EPYC).", "HSE06 single point (44 atoms, 16 k-points): 90 s on 32 vCPUs (Intel Xeon).", "Together these used 2.3 vCPU-hours."]}}